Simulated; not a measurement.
{"formula": "SrTiSiO5", "space_group": "C2/c", "property": "point defect", "of": {"defect": "La on Sr's site"}, "method": {"name": "HSE06 supercell at one k-point, with the atoms held where r²SCAN left them after a search in PBEsol, and corrected for its size", "program": "VASP 6.6.1, with our DFT code for the band gap and the permittivities, and pydefect 0.10.1 for the correction"}, "notes": ["Only the nearest neighbours are listed, so longer bonds may be left out.", "In such a compound of Ti, HSE06's gap may be too wide as well as too narrow, and the levels' depths err with it.", "The remaining notes are on the crystal's structure and ground state.", "In a wide-gap oxide of Ti, V, Nb, Ta, Mo or W, the gap in r²SCAN is typically 0 to 15% below the measured edge of absorption, by our tests."], "caution": "Some of these results are doubtful; see the notes after them.", "values": {"host_band_gap_eV": 4.52, "stable_charges": null, "transition_levels": [{"charges": "+1/0", "above_valence_band_eV": null, "below_conduction_band_eV": null}]}, "structure": {"cell": {"a": 6.701, "b": 8.917, "c": 7.115, "beta": 113.64}, "sites": [["Sr", "4e", 0, 0.3314, 0.25], ["Ti", "4a", 0, 0, 0], ["Si", "4e", 0, 0.6858, 0.25], ["O", "4e", 0, 0.0611, 0.25], ["O", "8f", 0.0929, 0.2091, 0.6133], ["O", "8f", 0.1892, 0.4262, 0.9047]], "relaxed_in": "r²SCAN", "starting_structure": "a calculated one from the Alexandria database"}, "ground_state": {"method": "r²SCAN", "program": "our DFT code", "energy_above_hull_meV_per_atom": 4, "magnetic_order": "none"}, "notes_on_the_results": {"notes": ["Charges from +1 to −1 were calculated, in a supercell of 80 atoms whose images lie 10.0 Å apart. There, at one mean-value k-point, away from Γ, VASP relaxed ten defect structures with PBEsol, and then, with r²SCAN, the best at each charge that the defect held. A relaxation stops, often at its first step in the second functional, once it is predicted to gain under 4 meV more in the first or 8 meV in the second, and that gain is counted. One that runs out of steps may have up to 50 meV left. The size correction (after Kumagai and Oba) uses a static permittivity of 15 to over 200 by axis.", "VASP then ran HSE06 on two of the defect's structures and on the perfect cell, with the atoms held. Those are the states that were stable in r²SCAN or might become so, with any other spin that lay lowest in PBEsol but that neither of the two could hold, and the hybrid hasn't tested any other charge. The valence-band top is the perfect cell's highest level, moved by r²SCAN's step from its k-point to the true top, and the gap of 4.5 eV is HSE06's by our DFT code.", "The study in r²SCAN has these doubts. An electron traps itself beside it by 0.76 eV, and in the perfect crystal by 0.64 eV, so the defect hardly binds it, and the energy and levels at a charge of 0 aren't counted. The hybrid ran only on its structures, so a level beside a charge of 0 isn't settled here either.", "As the Fermi level rises through the gap, the defect's charge seems to go from +1 to 0. (+1/0) isn't settled, and came out 3.95 eV above the valence-band top and 0.57 eV below the conduction-band bottom. No negative state was found to be stable in the gap (but no starting structure put a second electron into the first one's distortion).", "Counting from the valence-band top, the study from r²SCAN's energies, in the same gap, has (+1/0) at 3.76 eV. That study's energy at a charge of 0 isn't plain r²SCAN's, whose self-interaction tends to spread a carrier. The trapped electron's energy is taken from its orbital, as calculated in the same structure without that carrier. Not all of that study's levels are settled.", "At a charge of +1, it has 7 O at 2.34 to 2.59 Å, where Sr had 7 O at 2.41 to 2.64 Å. At a charge of 0, with one unpaired electron and 93% of the atoms' spin on one Ti, it has 7 O at 2.32 to 2.61 Å, where Sr had 7 O at 2.41 to 2.64 Å.", "At a charge of 0, HSE06 leaves a force of 0.7 eV/Å, net of any in the perfect cell, on an atom, so that state might gain up to some tenths of an eV by relaxing. With self-interaction taken out, the study in r²SCAN traps an electron 0.76 eV from the conduction-band bottom, at a charge of 0. Methods can differ by half an eV or more on such a carrier, even on one structure.", "Where La has a partly filled d or f shell, its levels are less sure, since its structures and spins come from semilocal functionals, and a hybrid too can misplace such a shell. At a charge of −1 the extra electrons spread widely from each of the search's usual starting structures that settled in PBEsol, whose conduction band lies too low. A DX centre isn't ruled out."], "on_the_method": {"known_error": "Twenty donors' levels were 0.13 eV from measured ones on average, but the eight deeper than 0.1 eV were 0.3 off and the worst 1.2."}}, "run_times": {"this_property": ["Our DFT code, r²SCAN single point (16 atoms, 48 k-points): 9 s on 4 vCPUs (AMD EPYC).", "Our DFT code, HSE06 single point with band energies (16 atoms, 30 k-points, bands at 5 k-points): 71 s on 16 vCPUs (AMD EPYC).", "Our DFT code, r²SCAN single point with band energies (16 atoms, 120 k-points, bands at 4 k-points): 14 s on 4 vCPUs (AMD EPYC).", "Our DFT code, r²SCAN DFPT Γ-point phonons, permittivity and Born charges with their ground state (16 atoms, 48 k-points, further k-points of its own for the field's response): 31 s on 16 vCPUs (AMD EPYC).", "Our DFT code, r²SCAN DFPT Γ-point phonons with their ground state (16 atoms, 192 k-points): 63 s on 16 vCPUs (AMD EPYC).", "pydefect, finite-size charge corrections, 15 runs: 2 to 5 s each on 4 vCPUs (Intel Xeon), summing to 45 s.", "Its runs, timed or not, include those on the perfect crystal, and the semilocal search for the defect's structures."]}}